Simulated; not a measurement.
{"formula": "Cu3S2", "space_group": "P-42_1m", "property": "electric field gradients and quadrupole couplings", "method": {"name": "r²SCAN", "program": "dft", "known_error": "In our tests on 74 crystals, none a known magnet or with a U, 83 quadrupole couplings lay typically 10% from the measured ones, but small ones can be far off, and in four salts with nearly degenerate d orbitals Fe's Mössbauer splittings were mostly 1.6 to 3 times too large."}, "notes": ["The gradients are for atoms at rest. Vzz is the tensor's principal value of largest size. A coupling is the size of eQVzz/h, for the isotope's tabulated quadrupole moment Q (Stone, IAEA, INDC(NDS)-0833, 2021). A site's number counts its element's sites in the structure's order.", "The gradients are those of the magnetic state, whose order, uneven filling of the orbitals or slight distortion can give a site a gradient or an asymmetry that the structure's symmetry forbids. Where it makes a site's atoms differ, the largest is given. An NQR line leaves out the hyperfine field of that order, which would split it."], "caution": "Some of these results are doubtful; see the notes after them.", "values": {"sites": {"Cu1": {"Vzz_1e21_V_per_m2": 1.44, "asymmetry": 0.0, "Vzz_axis": "along c", "isotope": "63Cu", "quadrupole_coupling_size_MHz": 7.68, "highest_NQR_line_MHz": 3.84}, "Cu2": {"Vzz_1e21_V_per_m2": -3.87, "asymmetry": 0.61, "Vzz_axis": "towards a neighbouring S", "isotope": "63Cu", "quadrupole_coupling_size_MHz": 20.6, "highest_NQR_line_MHz": 10.9}, "S": {"Vzz_1e21_V_per_m2": -3.4, "asymmetry": 0.59, "isotope": "33S", "quadrupole_coupling_size_MHz": 5.7, "highest_NQR_line_MHz": 3.01}}}, "structure": {"cell": {"a": 6.163, "c": 4.029}, "sites": [["Cu", "2a", 0, 0, 0], ["Cu", "4e", 0.1466, 0.6466, 0.2631], ["S", "4e", 0.276, 0.776, 0.7527]], "relaxed_in": "r²SCAN", "starting_structure": "a calculated one from the Alexandria database"}, "ground_state": {"method": "r²SCAN", "program": "dft", "energy_above_hull_meV_per_atom": 0, "magnetic_order": "ferromagnetic", "kind_of_order_is_decided_in_this_method": false}, "notes_on_the_results": {"notes": ["By Löwdin's projections, Cu1's d orbitals hold 9.73 electrons, and dxy + dx²−y² − (dxz + dyz)/2 − dz² is −0.08, with z along the axis of Vzz; Cu2's d orbitals hold 9.72 electrons, and dxy + dx²−y² − (dxz + dyz)/2 − dz² is −0.05, with z along the axis of Vzz. These counts move charge from anions to cations, so they compare only between sites with like neighbours, and to about 0.03 electron. A positive imbalance makes Vzz more positive, but uneven p orbitals, which aren't counted, often outweigh it.", "At S, a coarser mesh of k-points may change the gradient by up to a quarter, or by 0.04 × 10²¹ V/m² where it is small.", "The remaining notes are on the crystal's structure and ground state.", "The magnetic order is undecided, since a rougher run with opposed spins, which are slight within the atomic spheres, ended near or below parallel spins and wasn't followed up. DFT often gives a metal weak moments that the real one lacks, so this one's may not be real."]}, "run_times": {"this_property": ["r²SCAN single point with electric field gradients, 2 runs (10 atoms, spin-polarised): 74 s (1,296 k-points) and 2.1 min (2,560 k-points) on 16 vCPUs (AMD EPYC).", "r²SCAN single point (10 atoms, 588 k-points, spin-polarised): 49 s on 16 vCPUs (AMD EPYC).", "Together these used 67 vCPU-minutes."]}}